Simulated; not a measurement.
{"formula": "MgSb4Se7", "space_group": "C2/m", "property": "large polarons", "method": {"name": "r²SCAN+rVV10, by Fröhlich's model and Feynman's solution of it, from the band masses, the Born charges and the vibrations at Γ, with the response to a field in r²SCAN", "program": "dft", "known_error": "In our tests on six simple semiconductors and halides, the electrons' coupling lay within 20% of the value that follows from measurements in five (listed by Devreese, arXiv:cond-mat/0004497) and was half of it in CuCl (whose measured phonon we took from memory), and holes, edges of d or f bands and compounds of Pb, Bi or Po weren't tested."}, "notes": ["The values leave out spin–orbit coupling.", "The remaining notes are on the crystal's structure and ground state.", "Without spin–orbit coupling, a narrow gap in r²SCAN+rVV10 of a compound of Sb, Te, Hg or Tl can be too wide as well as too narrow.", "With spin–orbit coupling a gap in r²SCAN+rVV10 is usually too narrow, so it needn't be nearer the real one than the gap without."], "caution": "Some of these results are doubtful; see the notes after them.", "values": {"electron_frohlich_coupling": null, "electron_polaron_binding_meV": null, "electron_polaron_mass_m_e": null, "hole_frohlich_coupling": null, "hole_polaron_binding_meV": null, "hole_polaron_mass_m_e": null, "mean_longitudinal_polar_phonon_meV": null}, "structure": {"cell": {"a": 13.326, "b": 4.019, "c": 12.478, "beta": 105.13}, "sites": [["Mg", "2a", 0, 0, 0], ["Sb", "4i", 0.1251, 0, 0.4384], ["Sb", "4i", 0.3304, 0, 0.155], ["Se", "2d", 0, 0.5, 0.5], ["Se", "4i", 0.0262, 0, 0.7974], ["Se", "4i", 0.2599, 0, 0.6401], ["Se", "4i", 0.3503, 0, 0.9516]], "relaxed_in": "r²SCAN+rVV10", "starting_structure": "a calculated one, made by putting other elements into a structure from the Materials Project or the Crystallography Open Database and relaxing it with the learned potential PET-OMat"}, "ground_state": {"method": "r²SCAN+rVV10", "program": "dft", "energy_above_hull_meV_per_atom": 13, "magnetic_order": "none"}, "notes_on_the_results": {"notes": ["A vibration at Γ is imaginary, at 41i cm⁻¹, so the crystal would distort. That vibration's kinetic energy is 53% Se and 47% Sb. The model can't be solved with that vibration. ε∞, which doesn't depend on the vibrations, is 16.39."]}, "run_times": {"this_property": ["r²SCAN+rVV10 finite-difference Γ-point phonons with their ground state (12 atoms, 120 k-points): 6.4 min on 16 vCPUs (Intel Xeon).", "r²SCAN DFPT permittivity and Born charges with their ground state (12 atoms, 120 k-points, further k-points of its own for the field's response): 2.8 min on 16 vCPUs (AMD EPYC).", "r²SCAN+rVV10 single point with band energies, 3 runs (12 atoms, 80 k-points): from 5 s (bands at 30 k-points) to 22 s (bands at 105 k-points) on 16 vCPUs, summing to 37 s.", "Together these used 2.6 vCPU-hours."]}}